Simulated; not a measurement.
{"series": "The ions of RuCl₂₋ₙ(NH2)ₙ, in the gas", "what_changes": "the number of Cl ligands that NH2 replaces, n", "about": "These values are gathered from the members' own records, and the series may have further members that aren't given here. A pair of members is compared in the methods that have both. The methods disagree on it if two put it in opposite orders, each by more than any stated margin, and it's otherwise too close to tell if one is within that margin. Signs are counted likewise. A percentage is null where the mean size is within the margin. Agreement between methods doesn't show that they're right.", "quantities": [{"quantity": "the vertical ionisation energy, in eV", "methods_and_checks": ["Single points in PySCF, in a triple-zeta basis with diffuse functions (quadruple zeta for CCSD(T)), on ωB97X-D3(BJ) structures, with a shared spin–orbit shift and, unless the value is vertical, zero-point energy. A member may never have been made. The check that follows covers only the members that are marked as within it. On 24 measured vertical ionisation energies of transition metals' compounds (d⁰ and d¹⁰ halides and oxides, metallocenes and two carbonyls), ωB97M-V is off by a mean of 0.22 eV (2.3%), which passes the limit of 5% that was set beforehand, as do its trends."], "members": [{"member": "RuCl2", "ωB97M-V": 10.28, "PBE0-D3(BJ)": 9.93, "r²SCAN-D4": 9.69, "B2GP-PLYP-D3(BJ)": 9.98, "CCSD(T)": 9.99}, {"member": "RuCl(NH2)", "note": "In ωB97M-V, RuCl(NH2)⁺ at the neutral's structure is a mixture of spins (⟨S²⟩ is 4.25, against 3.75 for a pure quartet), and no energy is corrected for that.", "ωB97M-V": 8.84, "PBE0-D3(BJ)": 8.7, "r²SCAN-D4": 8.52, "B2GP-PLYP-D3(BJ)": 8.93, "CCSD(T)": 8.8}, {"member": "Ru(NH2)2", "note": "The quintet of Ru(NH2)2 lies too close to its triplet to be sure of its spin.", "ωB97M-V": 7.48, "PBE0-D3(BJ)": 7.5, "r²SCAN-D4": 7.44, "B2GP-PLYP-D3(BJ)": 7.43, "CCSD(T)": 7.39}], "agreement": {"margin": 0.05, "all methods": {"on_each_member's_sign": {"agree": 3, "disagree": 0}, "on_each_pair's_order": {"agree": 3, "disagree": 0}}, "PBE0-D3(BJ) against ωB97M-V": {"on_each_member's_sign": {"agree": 3, "disagree": 0}, "on_each_pair's_order": {"agree": 3, "disagree": 0}, "mean_difference": -0.157, "mean_absolute_difference_as_percent_of_the_mean_size": 1.9, "mean_absolute_difference_in_changes_between_members_as_percent_of_their_mean_size": 13.2}, "r²SCAN-D4 against ωB97M-V": {"on_each_member's_sign": {"agree": 3, "disagree": 0}, "on_each_pair's_order": {"agree": 3, "disagree": 0}, "mean_difference": -0.317, "mean_absolute_difference_as_percent_of_the_mean_size": 3.6, "mean_absolute_difference_in_changes_between_members_as_percent_of_their_mean_size": 19.6}, "B2GP-PLYP-D3(BJ) against ωB97M-V": {"on_each_member's_sign": {"agree": 3, "disagree": 0}, "on_each_pair's_order": {"agree": 3, "disagree": 0}, "mean_difference": -0.0867, "mean_absolute_difference_as_percent_of_the_mean_size": 1.7, "mean_absolute_difference_in_changes_between_members_as_percent_of_their_mean_size": 13.9}, "CCSD(T) against ωB97M-V": {"on_each_member's_sign": {"agree": 3, "disagree": 0}, "on_each_pair's_order": {"agree": 3, "disagree": 0}, "mean_difference": -0.14, "mean_absolute_difference_as_percent_of_the_mean_size": 1.6, "mean_absolute_difference_in_changes_between_members_as_percent_of_their_mean_size": 8.9}}}, {"quantity": "the adiabatic ionisation energy, in eV", "methods_and_checks": ["Single points in PySCF, in a triple-zeta basis with diffuse functions (quadruple zeta for CCSD(T)), on ωB97X-D3(BJ) structures, with a shared spin–orbit shift and, unless the value is vertical, zero-point energy. A member may never have been made. Each ion has the lowest form that any start reached. Other isomers weren't searched for, and may lie lower. The check that follows covers only the members that are marked as within it. On 23 measured adiabatic ionisation energies of transition metals' compounds (small oxides, carbonyls, Cp compounds and three monofluorides), ωB97M-V is off by a mean of 0.22 eV (2.9%), which passes the limit of 5% that was set beforehand, as do its trends."], "members": [{"member": "RuCl2", "ωB97M-V": 9.78, "PBE0-D3(BJ)": 9.65, "r²SCAN-D4": 9.43, "B2GP-PLYP-D3(BJ)": 9.64, "CCSD(T)": 9.78}, {"member": "RuCl(NH2)", "ωB97M-V": 8.52, "PBE0-D3(BJ)": 8.39, "r²SCAN-D4": 8.24, "B2GP-PLYP-D3(BJ)": 8.54, "CCSD(T)": 8.46}, {"member": "Ru(NH2)2", "note": "The quintet of Ru(NH2)2 lies too close to its triplet to be sure of its spin.", "ωB97M-V": 7.32, "PBE0-D3(BJ)": 7.28, "r²SCAN-D4": 7.25, "B2GP-PLYP-D3(BJ)": 7.19, "CCSD(T)": 7.23}], "agreement": {"margin": 0.05, "all methods": {"on_each_member's_sign": {"agree": 3, "disagree": 0}, "on_each_pair's_order": {"agree": 3, "disagree": 0}}, "PBE0-D3(BJ) against ωB97M-V": {"on_each_member's_sign": {"agree": 3, "disagree": 0}, "on_each_pair's_order": {"agree": 3, "disagree": 0}, "mean_difference": -0.1, "mean_absolute_difference_as_percent_of_the_mean_size": 1.2, "mean_absolute_difference_in_changes_between_members_as_percent_of_their_mean_size": 3.7}, "r²SCAN-D4 against ωB97M-V": {"on_each_member's_sign": {"agree": 3, "disagree": 0}, "on_each_pair's_order": {"agree": 3, "disagree": 0}, "mean_difference": -0.233, "mean_absolute_difference_as_percent_of_the_mean_size": 2.7, "mean_absolute_difference_in_changes_between_members_as_percent_of_their_mean_size": 11.4}, "B2GP-PLYP-D3(BJ) against ωB97M-V": {"on_each_member's_sign": {"agree": 3, "disagree": 0}, "on_each_pair's_order": {"agree": 3, "disagree": 0}, "mean_difference": -0.0833, "mean_absolute_difference_as_percent_of_the_mean_size": 1.1, "mean_absolute_difference_in_changes_between_members_as_percent_of_their_mean_size": 6.5}, "CCSD(T) against ωB97M-V": {"on_each_member's_sign": {"agree": 3, "disagree": 0}, "on_each_pair's_order": {"agree": 3, "disagree": 0}, "mean_difference": -0.05, "mean_absolute_difference_as_percent_of_the_mean_size": 0.6, "mean_absolute_difference_in_changes_between_members_as_percent_of_their_mean_size": 3.7}}}, {"quantity": "the adiabatic electron affinity, in eV", "methods_and_checks": ["Single points in PySCF, in a triple-zeta basis with diffuse functions (quadruple zeta for CCSD(T)), on ωB97X-D3(BJ) structures, with a shared spin–orbit shift and, unless the value is vertical, zero-point energy. A member may never have been made. Each ion has the lowest form that any start reached. Other isomers weren't searched for, and may lie lower. The check that follows covers only the members that are marked as within it. On 36 measured adiabatic electron affinities of transition metals' compounds (mostly oxides and carbonyls, with only two halides), ωB97M-V is off by a mean of 0.20 eV (9.8%), which passes the limit of 12% that was set beforehand, as do its trends."], "members": [{"member": "RuCl2", "ωB97M-V": 2.74, "PBE0-D3(BJ)": 2.48, "r²SCAN-D4": 2.47, "B2GP-PLYP-D3(BJ)": 2.67, "CCSD(T)": 2.65}, {"member": "RuCl(NH2)", "ωB97M-V": 1.95, "PBE0-D3(BJ)": 1.71, "r²SCAN-D4": 1.75, "B2GP-PLYP-D3(BJ)": 1.92, "CCSD(T)": 1.95}, {"member": "Ru(NH2)2", "note": "The quintet of Ru(NH2)2 lies too close to its triplet to be sure of its spin. Ru(NH2)2⁻ keeps 2 imaginary modes, of up to 130i cm⁻¹, which pushing the atoms that way didn't remove.", "ωB97M-V": 1.19, "PBE0-D3(BJ)": 1.01, "r²SCAN-D4": 1.02, "B2GP-PLYP-D3(BJ)": 1.17, "CCSD(T)": 1.31}], "agreement": {"margin": 0.05, "all methods": {"on_each_member's_sign": {"agree": 3, "disagree": 0}, "on_each_pair's_order": {"agree": 3, "disagree": 0}}, "PBE0-D3(BJ) against ωB97M-V": {"on_each_member's_sign": {"agree": 3, "disagree": 0}, "on_each_pair's_order": {"agree": 3, "disagree": 0}, "mean_difference": -0.227, "mean_absolute_difference_as_percent_of_the_mean_size": 11.6, "mean_absolute_difference_in_changes_between_members_as_percent_of_their_mean_size": 5.2}, "r²SCAN-D4 against ωB97M-V": {"on_each_member's_sign": {"agree": 3, "disagree": 0}, "on_each_pair's_order": {"agree": 3, "disagree": 0}, "mean_difference": -0.213, "mean_absolute_difference_as_percent_of_the_mean_size": 10.9, "mean_absolute_difference_in_changes_between_members_as_percent_of_their_mean_size": 6.5}, "B2GP-PLYP-D3(BJ) against ωB97M-V": {"on_each_member's_sign": {"agree": 3, "disagree": 0}, "on_each_pair's_order": {"agree": 3, "disagree": 0}, "mean_difference": -0.04, "mean_absolute_difference_as_percent_of_the_mean_size": 2.0, "mean_absolute_difference_in_changes_between_members_as_percent_of_their_mean_size": 3.2}, "CCSD(T) against ωB97M-V": {"on_each_member's_sign": {"agree": 3, "disagree": 0}, "on_each_pair's_order": {"agree": 3, "disagree": 0}, "mean_difference": 0.01, "mean_absolute_difference_as_percent_of_the_mean_size": 3.6, "mean_absolute_difference_in_changes_between_members_as_percent_of_their_mean_size": 13.5}}}, {"quantity": "the peak of the total cross section for ionisation by electrons, in Å²", "methods_and_checks": ["The binary-encounter-Bethe (BEB) model, on PySCF's Hartree–Fock orbitals with its threshold moved to DFT's ionisation energy, or on G₀W₀'s levels from ωB97X-D3(BJ). Both have core potentials beyond Ne. On 1 measured peak cross section of a transition metal's compound, BEB on Hartree–Fock's levels is off by 0.30 Å² (2.0%), but that is too few to judge."], "members": [{"member": "RuCl2", "BEB on Hartree–Fock's levels": 10.7, "BEB on G₀W₀'s levels": 12.4}, {"member": "RuCl(NH2)", "BEB on Hartree–Fock's levels": 10.6, "BEB on G₀W₀'s levels": 12.6}, {"member": "Ru(NH2)2", "note": "The quintet of Ru(NH2)2 lies too close to its triplet to be sure of its spin.", "BEB on Hartree–Fock's levels": 11.1, "BEB on G₀W₀'s levels": 13.6}], "agreement": {"BEB on G₀W₀'s levels against BEB on Hartree–Fock's levels": {"on_each_member's_sign": {"agree": 3, "disagree": 0}, "on_each_pair's_order": {"agree": 2, "disagree": 1}, "mean_difference": 2.07, "mean_absolute_difference_as_percent_of_the_mean_size": 19.1, "mean_absolute_difference_in_changes_between_members_as_percent_of_their_mean_size": 160.0}}}, {"quantity": "the mean static electronic polarisability, in Å³", "methods_and_checks": ["ωB97M-V without its VV10 term, in PySCF, with all electrons in x2c-TZVPPall and diffuse functions. The polarisability is the electronic part alone, from the dipole in small static fields. The check that follows covers only the members that are marked as within it. On 16 measured polarisabilities (of hydrides, halides, three metallocenes and OsO4), ωB97M-V is off by a mean of 0.31 Å³ (3.6%), which passes the limit of 6% that was set beforehand, as do its trends."], "members": [{"member": "RuCl2", "ωB97M-V": 9.79}, {"member": "RuCl(NH2)", "ωB97M-V": 9.72}, {"member": "Ru(NH2)2", "note": "The quintet of Ru(NH2)2 lies too close to its triplet to be sure of its spin.", "ωB97M-V": 9.57}]}]}